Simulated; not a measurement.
{"formula": "MgIn3Ga4", "space_group": "C2/m", "property": "orbital make-up of the electronic states", "method": {"name": "r²SCAN, with Löwdin's projections of the states", "program": "our DFT code", "known_error": "In our tests on 61 crystals, our DFT code and VASP agreed within 0.05 eV on a centre and 1 point on a share nine times in ten, but another choice of orbitals often changes a share by 10 to 60% of itself, and typically moves a centre by 0.1 eV, or by 0.3 for an early metal's d and 0.7 for a metal's p."}, "notes": ["Our DFT code projects the states on free atoms' orbitals, made orthogonal by Löwdin's method, and our own script averages over energy, so counts and shares are approximate.", "A shell's centre is the mean energy of the middle 80% of its filled states, over all its element's atoms, and its marks are the means around their 10% and 90% points. Its count includes its share of the bonds, so a formally empty shell has one too.", "Energies are from the Fermi level, and states are counted down to −17 eV. A shell may have gaps between its marks, so its centre is a mean and needn't be a level. Weight in a distant band can pull a mark far out, and the centre too.", "Densities of states are of both spins, and are converged to about 5%, except beside narrow peaks and in dips. Those at the Fermi level are averaged over about 0.1 eV, so beside a steep edge they take in its tail.", "The rest of the states lies in shells that aren't named, such as most elements' outer s, or in no orbital, as between the atoms. Most metals' empty p shells aren't projected on, so their neighbours' counts and shares take in part of that weight.", "These states are calculated without spin–orbit coupling, which would split In 5p."], "structure": {"cell": {"a": 21.342, "b": 3.069, "c": 5.66, "beta": 108}, "sites": [["Mg", "2a", 0, 0, 0], ["In", "2d", 0, 0.5, 0.5], ["In", "4i", 0.3422, 0, 0.1967], ["Ga", "4i", 0.2158, 0, 0.2881], ["Ga", "4i", 0.3892, 0, 0.7323]], "relaxed_in": "r²SCAN", "starting_structure": "a calculated one from the Alexandria database"}, "values": {"filled_shells": {"In 5s": {"electrons_per_atom": 1.2, "centre_eV": -4.91, "lower_mark_eV": -8.5, "upper_mark_eV": -1.3}, "In 5p": {"electrons_per_atom": 1.8, "centre_eV": -3.33, "lower_mark_eV": -8.2, "upper_mark_eV": -0.5}, "Ga 4s": {"electrons_per_atom": 1.3, "centre_eV": -5.61, "lower_mark_eV": -9.7, "upper_mark_eV": -1.4}, "Ga 4p": {"electrons_per_atom": 2.0, "centre_eV": -3.68, "lower_mark_eV": -8.3, "upper_mark_eV": -0.6}}, "states_at_the_fermi_level_per_eV_per_atom": 0.4, "mean_states_per_eV_per_atom_in_ranges_from_the_fermi_level": {"−1.5 to 0 eV": 0.41, "−0.3 to 0 eV": 0.39, "0 to 0.3 eV": 0.42, "0 to 1.5 eV": 0.4}, "shares_at_the_fermi_level_percent": {"Ga 4p": 42, "In 5p": 31, "Ga 4s": 13, "In 5s": 9, "the rest": 5}, "states_at_the_fermi_level_per_eV_per_atom_of_its_element": {"In 5s": 0.093, "In 5p": 0.33, "Ga 4s": 0.1, "Ga 4p": 0.34}}, "ground_state": {"method": "r²SCAN", "program": "our DFT code", "energy_above_hull_meV_per_atom": 105, "magnetic_order": "none"}, "notes_on_the_results": {"notes": ["Within 1.5 eV of the Fermi level the density of states, per eV and atom and averaged over about 0.1 eV, is highest (0.49) at −0.90 eV. Within 1.5 eV of the Fermi level it is lowest (0.34) at the lower end of that range."]}, "run_times": {"this_property": ["Our DFT code, r²SCAN single point with density of states (8 atoms, 1,008 k-points, 5,808-point k-mesh for the density of states): 56 s on 16 vCPUs (AMD EPYC)."]}}